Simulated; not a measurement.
{"material": "amorphous SiO₂/largely crystalline HfO₂ with an oxide layer of 75% P and 25% Ba", "family": "dipole layers between amorphous silica and largely crystalline hafnia", "design": {"dopant": "P", "codopant": "Ba", "share": 25}, "added_cations_1e14_per_cm2": {"Ba": 1.81, "P": 5.44}, "method": "Learned potentials made this structure. NEP89 quenched the two films, and PET-MAD relaxed them, and then, with every mass set to 25 u, melted the middle of the stack at 5000 K, held it at 3200 K for 4.5 ps, cooled it to 1400 K in 9 ps and then to 100 K, and relaxed it. r²SCAN at 500 eV (PAW, Γ point, dipole correction) then relaxed it for up to 12 steps, towards 0.12 eV/Å. Atoms tagged 0 stayed where the potentials put them, and those tagged 2 moved as one body. The undoped stacks' and crystalline oxides' values were calculated beforehand in the DFT code, with the same PAW files. A threshold shift is the vacuum step of a blank, which is the same stack with a layer of HfO₂, less this stack's. In trials with P alone, no chain of bonds joined the silica to the hafnia in 3 of 16 cells. The shift of such a cell is that of two separate faces with the oxide between them, and not of a bonded gate stack.", "check_against_measurements": "This method missed its check: for six elements, differences between mean shifts were 0.32 V off, where 0.25 was allowed and predicting no change gives 0.44. That supports a large change's direction, and not its size. The other quantities are unchecked. No measured shift was compared for Ba. No measured shift was compared for P.", "limits": "There is no silicon channel, gate metal or fixed charge, and the layer was put at the interface by hand. The potentials have no explicit long-range electrostatics. PET-MAD's energies favour large dipoles more than r²SCAN's do, so it probably exaggerates differences between layers. The slab's free faces can set its gap. The melt's height is fixed by an assumed volume for each oxide, which the added thickness mostly repeats.", "note": "This is one small glass. Its step scatters from glass to glass by 0.6 to 1.2 V, depending on the layer, so only the mean of many is a prediction. A state's shares are as the DFT code divides it among the atoms, and another division would give other shares.", "zero_of_the_shifts": "The blank only adds HfO₂ to HfO₂, which should shift nothing, yet its vacuum step lies 0.26 ± 0.05 V from that of the stack with no layer, for an unknown cause. So the zero of these shifts is unsure by about that much, and those from the blank were mostly more negative than the measured ones.", "threshold_shift_of_all_cells_V": {"mean": -0.817, "standard_error": 0.097, "cells": 127, "mean_from_the_stack_with_no_layer": -0.553}, "r2SCAN": {"vacuum_step_hafnia_less_silica_eV": 1.29, "slab_gap_eV": 2.871, "highest_filled_state_shares": {"O": 0.96, "Si": 0.0, "Hf": 0.04, "P": 0.0, "Ba": 0.0}, "lowest_empty_state_shares": {"O": 0.66, "Si": 0.23, "Hf": 0.1, "P": 0.0, "Ba": 0.0}, "threshold_shift_V": -2.913, "largest_force_left_eV_per_angstrom": 0.073, "dopants": {"Ba": {"effective_coordination_number": 4.8, "oxygen_bond_angstrom": 2.697, "share_of_its_oxygens_on_Si": 0.0, "share_of_its_oxygens_on_Hf": 0.67}, "P": {"effective_coordination_number": 3.93, "oxygen_bond_angstrom": 1.537, "share_of_its_oxygens_on_Si": 0.04, "share_of_its_oxygens_on_Hf": 0.78}}, "Si_O_Si_bridges": 47, "oxygens_on_one_Si": 2, "O_O_bonds": 0}, "structure_from_the_learned_potentials": {"cell_angstrom": [10.5, 10.5, 30.0], "elements": "O Si O Si O O O Si Si Si Si O O O O O O O Si O O O O O O O O Si Si O O O Si Si Si Si O O O O O Si O Si Si O O Si O O O Si Si Si O O Si O O O O O O O O O O Si Si O O Si O O O O Hf O Hf O Hf O O O O O O O Hf O O O O Hf O Hf Hf Hf Hf Hf O O O O O O O O Hf Hf O O O O O O O O Hf Hf O O Hf O Hf O O Hf O Hf O Hf O O Hf O Hf O Hf Hf O Hf O O O O P O O P O P O O O P O O O O Ba Ba P O O O O O P", "tags": "1110001101110111100011001101110100101100111100011110000000010000010000011221121111111212211212212211222212111121112221121222222221121121221211221111111111111111111111111", "positions_angstrom": [[5.551, 5.212, 16.75], [3.409, 2.022, 11.93], [6.541, 2.478, 9.814], [8.991, 2.382, 6.277], [5.299, 9.043, 7.176], [9.316, 6.219, 5.191], [2.58, 1.039, 12.871], [9.096, 1.631, 11.161], [4.609, 7.704, 7.759], [2.134, 4.823, 11.264], [6.353, 2.398, 11.427], [1.191, 9.246, 12.296], [9.418, 9.768, 7.538], [1.721, 10.138, 9.938], [7.108, 5.367, 9.695], [3.072, 6.17, 11.365], [4.37, 5.142, 9.45], [3.86, 3.095, 8.064], [1.38, 1.75, 6.636], [6.755, 5.609, 5.183], [3.051, 3.708, 12.171], [4.514, 7.69, 9.41], [10.026, 8.776, 5.19], [5.055, 3.831, 5.924], [6.186, 3.965, 11.888], [8.742, 1.069, 9.7], [8.08, 2.36, 7.631], [4.421, 6.433, 10.426], [9.717, 4.779, 11.141], [8.404, 5.394, 11.938], [10.437, 7.407, 7.388], [9.649, 3.159, 11.1], [5.292, 5.45, 5.857], [2.692, 6.386, 6.208], [2.593, 0.804, 9.288], [8.342, 5.941, 8.816], [5.656, 6.38, 11.508], [9.667, 5.473, 9.67], [0.071, 2.704, 6.549], [8.96, 0.892, 5.572], [1.974, 4.333, 9.735], [1.988, 10.123, 13.454], [0.657, 5.1, 11.863], [0.499, 9.763, 10.914], [9.948, 10.167, 6.04], [8.339, 5.241, 7.376], [8.464, 3.611, 5.358], [7.477, 1.561, 8.853], [10.197, 0.544, 11.585], [1.266, 10.354, 14.834], [4.986, 1.664, 11.825], [4.161, 2.634, 6.542], [5.199, 0.071, 7.691], [8.218, 5.172, 5.757], [0.951, 0.298, 6.038], [2.693, 2.35, 5.87], [10.4, 7.28, 5.758], [2.547, 5.174, 7.301], [3.906, 0.121, 8.669], [10.143, 8.757, 9.922], [8.208, 7.57, 8.657], [5.4, 6.366, 7.224], [3.919, 6.022, 5.174], [6.625, 0.3, 8.398], [1.715, 1.569, 8.199], [2.884, 1.898, 10.425], [4.995, 1.237, 6.565], [9.597, 8.398, 8.388], [3.162, 4.442, 8.629], [3.12, 7.67, 7.102], [1.366, 6.71, 5.356], [6.896, 5.316, 11.299], [0.644, 4.746, 19.395], [1.808, 9.694, 24.822], [1.81, 6.197, 24.826], [0.375, 2.519, 21.207], [4.178, 4.456, 20.723], [1.807, 2.694, 24.823], [4.311, 4.822, 13.703], [5.79, 5.95, 21.107], [3.616, 0.612, 20.719], [0.466, 6.708, 21.03], [4.751, 2.848, 14.068], [10.449, 7.06, 18.733], [2.867, 6.306, 17.316], [4.214, 4.447, 22.813], [4.627, 2.64, 16.538], [9.463, 4.452, 22.812], [2.959, 7.945, 24.398], [5.196, 9.626, 21.206], [9.596, 8.702, 16.17], [9.467, 7.944, 22.813], [6.11, 5.462, 14.345], [2.956, 0.945, 24.395], [6.734, 0.947, 23.009], [7.417, 3.67, 17.166], [0.373, 9.695, 23.293], [5.624, 6.196, 23.297], [3.655, 4.335, 16.984], [4.341, 7.843, 20.666], [9.46, 0.951, 22.81], [1.488, 4.447, 23.008], [9.5, 9.699, 24.761], [9.498, 2.699, 24.763], [6.782, 4.013, 19.055], [9.501, 6.196, 24.768], [5.623, 0.698, 15.224], [2.016, 8.63, 17.722], [0.472, 9.857, 16.645], [7.514, 4.433, 20.939], [6.738, 4.448, 23.007], [3.235, 6.198, 20.664], [10.401, 9.939, 18.633], [3.027, 4.631, 15.104], [4.21, 0.946, 22.813], [7.061, 6.196, 24.826], [4.251, 9.697, 24.77], [7.888, 0.234, 19.931], [6.692, 1.773, 19.647], [8.205, 0.947, 24.394], [2.766, 9.078, 20.478], [4.251, 6.194, 24.766], [8.21, 7.946, 24.397], [1.493, 7.946, 23.007], [2.956, 4.444, 24.397], [7.057, 2.698, 24.824], [6.741, 7.945, 23.009], [5.62, 2.698, 23.296], [7.059, 9.695, 24.823], [9.62, 0.961, 20.549], [8.262, 2.635, 20.833], [5.621, 9.695, 23.298], [5.754, 3.073, 21.171], [0.108, 9.785, 21.207], [0.371, 2.697, 23.294], [8.882, 5.624, 20.073], [8.208, 4.447, 24.396], [1.485, 0.946, 23.006], [0.897, 8.69, 19.784], [0.373, 6.197, 23.297], [4.896, 1.039, 19.355], [1.624, 2.848, 19.665], [4.216, 7.952, 22.816], [4.247, 2.696, 24.765], [10.154, 2.164, 18.818], [1.707, 7.538, 14.862], [3.281, 7.762, 17.452], [3.373, 3.975, 18.898], [7.322, 1.799, 17.752], [3.133, 7.888, 14.609], [3.098, 2.724, 21.067], [6.478, 6.051, 15.734], [4.379, 7.985, 18.474], [9.47, 3.63, 16.912], [6.807, 2.937, 15.39], [5.46, 2.174, 15.286], [10.176, 1.26, 16.483], [7.7, 1.704, 12.029], [2.041, 0.927, 19.51], [3.322, 9.178, 13.763], [10.478, 6.198, 16.21], [7.227, 9.773, 16.878], [10.365, 5.956, 19.833], [6.371, 7.522, 15.852], [7.876, 5.52, 16.132], [1.383, 3.026, 17.328], [3.807, 8.269, 16.033], [3.967, 6.839, 13.931], [10.431, 2.492, 17.338]]}, "structure_after_r2SCAN": {"cell_angstrom": [10.5, 10.5, 30.0], "elements": "O Si O Si O O O Si Si Si Si O O O O O O O Si O O O O O O O O Si Si O O O Si Si Si Si O O O O O Si O Si Si O O Si O O O Si Si Si O O Si O O O O O O O O O O Si Si O O Si O O O O Hf O Hf O Hf O O O O O O O Hf O O O O Hf O Hf Hf Hf Hf Hf O O O O O O O O Hf Hf O O O O O O O O Hf Hf O O Hf O Hf O O Hf O Hf O Hf O O Hf O Hf O Hf Hf O Hf O O O O P O O P O P O O O P O O O O Ba Ba P O O O O O P", "tags": "1110001101110111100011001101110100101100111100011110000000010000010000011221121111111212211212212211222212111121112221121222222221121121221211221111111111111111111111111", "positions_angstrom": [[5.551, 4.997, 16.893], [3.41, 1.989, 11.977], [6.555, 2.474, 9.818], [8.991, 2.382, 6.277], [5.299, 9.043, 7.176], [9.316, 6.219, 5.191], [2.587, 0.977, 12.889], [9.104, 1.625, 11.16], [4.609, 7.704, 7.759], [2.145, 4.802, 11.26], [6.358, 2.392, 11.436], [1.191, 9.224, 12.291], [9.418, 9.768, 7.538], [1.713, 10.116, 9.912], [7.115, 5.348, 9.684], [3.049, 6.169, 11.3], [4.378, 5.15, 9.423], [3.86, 3.095, 8.064], [1.38, 1.75, 6.636], [6.755, 5.609, 5.183], [3.037, 3.687, 12.178], [4.515, 7.692, 9.399], [10.026, 8.776, 5.19], [5.055, 3.831, 5.924], [6.202, 3.96, 11.881], [8.748, 1.061, 9.694], [8.08, 2.36, 7.631], [4.42, 6.431, 10.421], [9.718, 4.778, 11.127], [8.408, 5.4, 11.919], [10.437, 7.407, 7.388], [9.635, 3.16, 11.072], [5.292, 5.45, 5.857], [2.692, 6.386, 6.208], [2.589, 0.799, 9.304], [8.342, 5.941, 8.816], [5.674, 6.391, 11.471], [9.675, 5.476, 9.651], [0.071, 2.704, 6.549], [8.96, 0.892, 5.572], [1.984, 4.298, 9.729], [1.98, 10.064, 13.501], [0.66, 5.086, 11.832], [0.512, 9.75, 10.92], [9.948, 10.167, 6.04], [8.339, 5.241, 7.376], [8.464, 3.611, 5.358], [7.482, 1.558, 8.86], [10.219, 0.549, 11.566], [1.232, 10.276, 14.861], [4.989, 1.654, 11.8], [4.161, 2.634, 6.542], [5.199, 0.071, 7.691], [8.218, 5.172, 5.757], [0.951, 0.298, 6.038], [2.693, 2.35, 5.87], [10.4, 7.28, 5.758], [2.547, 5.174, 7.301], [3.906, 0.121, 8.669], [10.146, 8.75, 9.914], [8.208, 7.57, 8.657], [5.4, 6.366, 7.224], [3.919, 6.022, 5.174], [6.625, 0.3, 8.398], [1.715, 1.569, 8.199], [2.874, 1.865, 10.46], [4.995, 1.237, 6.565], [9.597, 8.398, 8.388], [3.162, 4.442, 8.629], [3.12, 7.67, 7.102], [1.366, 6.71, 5.356], [6.895, 5.311, 11.292], [0.811, 4.734, 19.521], [1.983, 9.648, 24.961], [1.984, 6.15, 24.965], [0.547, 2.475, 21.347], [4.367, 4.425, 20.878], [1.982, 2.648, 24.961], [4.285, 4.735, 13.821], [5.977, 5.889, 21.229], [3.79, 0.575, 20.852], [0.646, 6.691, 21.149], [4.721, 2.736, 14.085], [10.56, 7.039, 18.865], [2.885, 6.203, 17.396], [4.388, 4.4, 22.952], [4.462, 2.49, 16.546], [9.638, 4.406, 22.95], [3.134, 7.899, 24.537], [5.351, 9.57, 21.321], [9.562, 8.768, 16.346], [9.642, 7.898, 22.952], [6.042, 5.381, 14.488], [3.13, 0.899, 24.534], [6.909, 0.901, 23.148], [7.474, 3.546, 17.271], [0.548, 9.648, 23.432], [5.799, 6.15, 23.436], [3.503, 4.157, 17.121], [4.482, 7.804, 20.799], [9.635, 0.905, 22.949], [1.663, 4.4, 23.147], [9.674, 9.652, 24.9], [9.672, 2.653, 24.901], [7.014, 3.932, 19.171], [9.676, 6.15, 24.907], [5.545, 0.582, 15.266], [2.074, 8.551, 17.745], [0.514, 9.85, 16.773], [7.703, 4.384, 21.103], [6.913, 4.402, 23.146], [3.403, 6.154, 20.818], [10.587, 9.939, 18.757], [3.022, 4.57, 15.182], [4.384, 0.9, 22.951], [7.235, 6.15, 24.964], [4.425, 9.651, 24.909], [8.071, 0.185, 20.054], [6.876, 1.724, 19.794], [8.38, 0.901, 24.533], [2.925, 9.048, 20.556], [4.425, 6.148, 24.905], [8.384, 7.899, 24.536], [1.668, 7.9, 23.145], [3.131, 4.398, 24.535], [7.232, 2.652, 24.962], [6.915, 7.899, 23.147], [5.795, 2.651, 23.435], [7.234, 9.649, 24.962], [9.781, 0.929, 20.714], [8.436, 2.576, 20.992], [5.796, 9.649, 23.436], [5.943, 3.035, 21.294], [0.298, 9.757, 21.336], [0.545, 2.65, 23.432], [9.055, 5.589, 20.234], [8.382, 4.401, 24.535], [1.659, 0.899, 23.145], [1.041, 8.667, 19.91], [0.547, 6.151, 23.436], [5.081, 0.993, 19.496], [1.805, 2.832, 19.861], [4.39, 7.906, 22.954], [4.422, 2.65, 24.904], [10.35, 2.168, 18.935], [1.669, 7.449, 14.89], [3.32, 7.657, 17.495], [3.562, 3.931, 19.057], [7.407, 1.684, 17.849], [3.094, 7.789, 14.627], [3.275, 2.684, 21.234], [6.435, 5.885, 15.913], [4.427, 7.906, 18.499], [9.557, 3.606, 17.043], [6.715, 2.812, 15.517], [5.378, 2.057, 15.353], [10.44, 1.32, 16.58], [7.708, 1.687, 12.02], [2.249, 0.942, 19.596], [3.291, 9.099, 13.8], [10.395, 6.242, 16.359], [7.066, 9.675, 17.038], [10.525, 5.936, 19.969], [6.338, 7.349, 16.087], [7.868, 5.378, 16.197], [1.524, 3.151, 17.411], [3.812, 8.119, 16.032], [3.89, 6.756, 13.866], [10.588, 2.535, 17.472]]}, "run_times": ["melt and quench of 2 cells with the learned potential PET-MAD, 64 runs (169 atoms): 2,009 to 7,471 s each on 4 vCPUs (AMD EPYC, Intel Xeon).", "r²SCAN relaxation, 128 runs (169 atoms): 152 to 1,384 s each on 16 vCPUs (AMD EPYC, Intel Xeon).", "HSE06 single point, 4 runs (169 atoms): 619 to 763 s each on 16 vCPUs (AMD EPYC)."]}